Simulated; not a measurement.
{"property": "adsorption energy", "adsorbate": "imidazole", "adsorbate_name": "imidazole", "adsorbate_formula": "C3H4N2", "surface": "amorphous SiO₂ with 4.1 OH per nm²", "series": ["Adsorption of aromatic rings on amorphous SiO₂ with 4.1 OH per nm², changing the ring", "Adsorption of imidazole on hydroxylated amorphous oxides, changing the oxide", "Adsorption of imidazole on the metals, nitrides and oxides that meet in selective deposition, changing the surface", "Adsorption of imidazole on amorphous SiO₂, changing how the surface is ended"], "definition": "The energy of the slab with one adsorbate, less those of the relaxed clean slab and the free adsorbate, so that a negative one means binding. It has no zero-point, thermal or spin–orbit term.", "method": "Plane-wave PAW DFT, with a dipole correction and Gaussian smearing of 0.01 eV, extrapolated to none. r²SCAN+rVV10 relaxed the slabs at a cutoff of 570 eV with the Γ point. rev-vdW-DF2, RPBE-D3, HSE06-D3 and ωB97M-V are self-consistent single points on those structures, at 510 eV (570 for ωB97M-V). D3 is the dftd3 library's, with zero damping for RPBE and Becke–Johnson damping for HSE06. The free adsorbate is in a box, at Γ, relaxed from a conformer that the learned potential OrbMol chose. The DFT code's cutoffs are the middle of a smooth edge, and its single points have its search for lower electronic states. The slab's runs have no spin, and that with the adsorbate was tested for a magnetic state.", "slab": "The slab was cut from a glass that the learned potential PET-MAD-S 1.6 quenched from the melt, and that r²SCAN+rVV10 relaxed to zero stress. Its lower part is held, and the cut bonds there are capped with H or OH. That potential chose which silanols to condense, and annealed the top, and r²SCAN+rVV10 then chose among several forms. Its cell has 60 O, 29 Si and 12 H, and one adsorbate on one side, which is 0.69 per nm².", "search": "The learned potential PET-MAD with D3 and another learned potential proposed poses from 240 starts and 48 further moves. DFT took a few steps in 10 trials, and went on to relax 4. The search was for the whole molecule, and didn't look for its reactions, whose products may lie much lower. Starts were put in contact, so a barrier may lie between the gas and a structure here.", "known_errors": "Against 14 measured energies of small molecules on hydroxylated silica, r²SCAN+rVV10 failed our check. It missed them by 0.51 eV on average (95% of their mean), mostly binding too strongly, and changes between like cases by 0.30 eV (326%). The other methods' errors in the energies were 83% in rev-vdW-DF2, 78% in RPBE-D3, 101% in HSE06-D3 and 93% in ωB97M-V. All but one of those cases set a powder against the best site of a small patch of glass, which has deep hollows and strained Si. They leave out additions across a Si–O bond, by a rule made after the first results. On quartz, the one crystal, r²SCAN+rVV10's error was 5%. In 76 adsorptions of molecules on silicon and, less often, its oxide and nitride, mostly weak ones, the mean differences from our values corrected to CCSD(T) were 8% (0.05 eV) for r²SCAN+rVV10, 10% for rev-vdW-DF2, 12% for ωB97M-V, 15% for RPBE-D3 and 17% for HSE06-D3. In 70 random cases, two searches that were at least as thorough as this one differed by over 0.05 eV in five (by up to 1.2 eV, or about 50%), and in a sixth only one of them found a minimum with the molecule whole. So a lower structure is missed in a few per cent or more. In 25 cases, 1.3 to 2 times the area moved the energy by 0.02 eV on average (1%), and 0.19 at most. In 27 cases on nine crystalline faces, a slab half as thick again moved it by 0.01 eV on average (1%) and 0.08 at most, but on rutile TiO₂(110) the thickness moved it by up to 0.3 eV (12%). ", "notes": ["This is one patch of 1.5 nm² of one glass, whose sites differ from each other and from other patches'. It has strained small rings, and hollows about 5 Å deep.", "The energies here count from a higher, metastable form."], "adsorption_energy_eV": {"r²SCAN+rVV10": -1.29, "rev-vdW-DF2": -1.28, "RPBE-D3": -1.29, "HSE06-D3": -1.36, "ωB97M-V": -1.26}, "agreement": "The 5 functionals agree on the sign. They span 0.10 eV, or 8% of r²SCAN+rVV10's value.", "log10_of_the_desorption_rate_per_s": {"about": "Only an estimate, which takes the binding energy for the barrier. Its prefactor of 1e16 per second is assumed, and could be off by two or three powers of ten. Each 0.1 eV of error in the energy is about another, and r²SCAN+rVV10 mostly binds too strongly, so the true rate is probably higher, and may lie outside the range. A reaction may come first.", "150 °C": {"r²SCAN+rVV10": 1, "range_over_the_functionals": [0, 1]}, "300 °C": {"r²SCAN+rVV10": 5, "range_over_the_functionals": [4, 5]}}, "in_r²SCAN+rVV10": {"geometry": {"about": "A bond here is a distance within 0.4 Å of the sum of two covalent radii, or 0.3 Å with H.", "binding": "No atom of it is within bonding distance of the surface. It accepts 1 hydrogen bond.", "hydrogen_bonds_ang": [{"surface O–H···N": 1.6}], "height_of_its_lowest_N_over_the_outermost_O_ang": -0.7, "its_most_changed_bonds_free_and_adsorbed_ang": {"C–N": [[1.361, 1.351], [1.311, 1.321], [1.372, 1.377], [1.374, 1.372]]}, "largest_move_in_the_slab_but_for_H_ang": {"O": 0.2}, "shortest_distance_to_its_periodic_images_ang": 8.33}, "parts_of_the_energy_eV": {"straining_the_slab": 0.24, "straining_the_adsorbate": 0.01, "joining_the_two_in_those_shapes": -1.54}, "rVV10's_term_within_the_whole_eV": -0.29, "bader_charges_e": {"net_on_the_adsorbate's_atoms": 0.09, "at_its_closest_bonds_before_and_after": {"surface H (which had bonds to 1 O)": [0.62, 0.65], "adsorbate N (which had bonds to 2 C)": [-1.19, -1.27]}}, "dipole_of_the_free_adsorbate_debye": 3.76, "shift_of_the_vacuum_level_on_adsorption_eV": 0.1, "other_relaxed_structures": [{"binding": "No atom of it is within bonding distance of the surface. It donates 1 hydrogen bond and accepts 1 hydrogen bond.", "energy_from_the_same_zero_eV": -1.26}, {"binding": "1 of its N is bonded to 1 Si of the surface. It donates 1 hydrogen bond.", "closest_bonds": ["adsorbate N (which had bonds to 2 C) to surface Si (which had bonds to 4 O), 1.90 Å"], "energy_from_the_same_zero_eV": -1.26}], "structure": {"about": "In Å, from the slab's nearest atom, with z along the outward normal.", "cell_ang": [[12.048, 0.0, 0.0], [-0.184, 12.041, 0.0], [0.0, 0.0, 32.0]], "adsorbate": ["C 2.56 0.04 0.18", "C 3.68 -0.72 -0.03", "N 3.21 -1.96 -0.37", "C 1.86 -1.92 -0.36", "N 1.43 -0.72 -0.03", "H 2.50 1.08 0.47", "H 4.73 -0.51 0.04", "H 3.78 -2.77 -0.58", "H 1.23 -2.78 -0.57"], "nearest_atoms_of_the_slab": ["H 0.00 0.00 0.00", "O -0.85 -3.87 -0.02", "O -0.85 0.59 -0.04", "H -1.07 -3.23 0.67", "O 6.19 -3.88 -0.90", "O 7.19 -1.82 0.33", "H 7.58 -0.93 0.24", "O 1.99 2.56 -2.14", "O 2.97 -5.04 -2.55", "O 1.97 -2.73 -3.61", "O -1.33 -2.81 -2.41", "O 0.19 3.07 -0.39", "O 1.74 -0.06 -3.21", "Si -1.78 -3.94 -1.34", "O 4.76 -5.99 -0.89", "Si -0.80 1.90 -0.97", "Si 2.02 -4.36 -3.69", "Si 7.35 -2.75 -0.97", "Si 1.17 3.81 -1.46", "O 7.11 -1.86 -2.33", "O 0.53 -4.90 -3.43", "Si 6.14 -5.39 -1.45", "O -0.30 1.50 -2.50", "Si 1.21 1.48 -3.09", "Si 1.32 -1.33 -4.16", "Si 3.56 -6.41 -1.87", "O 8.49 0.36 -0.26"]}}, "orbital_levels_from_the_vacuum_eV": {"about": "A thin slab's edges differ from a thick crystal's, and may be those of either face. An empty level within 1.2 eV of the vacuum is left out.", "r²SCAN+rVV10": {"clean_slab_over_the_whole_zone": {"highest_filled": -8.15, "lowest_empty": -1.94}, "free_adsorbate": {"highest_filled": -5.85}, "with_the_adsorbate_on_the_mesh": {"highest_filled": -6.59, "lowest_empty": -2.01, "shares_of_those_on_the_adsorbate": [0.98, 0.04]}}, "HSE06": {"clean_slab_over_the_whole_zone": {"highest_filled": -9.09, "lowest_empty": -1.75}, "free_adsorbate": {"highest_filled": -6.36}, "with_the_adsorbate_on_the_mesh": {"highest_filled": -7.05, "lowest_empty": -1.79, "shares_of_those_on_the_adsorbate": [0.98, 0.04]}}}, "runs_below": "They are those on the slab with its adsorbate, and any that ran out of memory. The references' had like inputs, and are left out with their warnings. The first steps were stopped after six on purpose, which the DFT code can call a failure.", "run_times": ["relaxations with a learned potential, and not DFT (110 atoms): 58 s on one shared H100.", "search for poses with the learned potential PET-MAD-S 1.6.0 and D3 (110 atoms): 1,602 s on 16 vCPUs (AMD EPYC).", "r²SCAN+rVV10 first steps from several poses in the DFT code, 3 runs (110 atoms): 180 to 331 s each on 8 vCPUs (AMD EPYC).", "r²SCAN+rVV10 relaxation, 4 runs (110 atoms): 54 to 283 s each on 8 vCPUs (AMD EPYC).", "r²SCAN+rVV10 single point, 4 runs (110 atoms): 120 to 162 s each on 8 vCPUs (AMD EPYC).", "rev-vdW-DF2 and RPBE single points (110 atoms): 53 s on 8 vCPUs (AMD EPYC).", "HSE06 single point (110 atoms): 13 s on one H200.", "ωB97M-V single point (110 atoms): 20 s on one H100."]}